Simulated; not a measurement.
{"property": "hyperfine couplings of a paramagnetic defect, as ESR and ENDOR would see them", "host": "monoclinic ZrO₂", "formula": "ZrO2", "defect": "Au on a site of Zr", "symbol": "Au_Zr", "charge": 2, "spin_S": "1/2", "method": "Every coupling is calculated by DFT, and not measured, in the plane-wave PAW program VASP 6.6.1 (a patched build), with the tensors as in Szász, Hornos, Marsman and Gali (Phys. Rev. B 88, 075202). Each is under its method's name: the screened hybrid HSE06; DD-PBE0, an unscreened hybrid with a share of 1/ε∞ = 0.206 of exact exchange (with ε∞ from r²SCAN in our DFT code); the meta-GGA r²SCAN; or the GGA PBEsol. With less exact exchange a trapped carrier tends to spread further. The cell has 144 sites, on r²SCAN's lattice from our DFT code, with the Γ point alone, a cutoff of 400 eV and the PAW files Au, O and Zr_sv_GW. The starting structure and the spin came from an earlier search over sites, shapes and spins, in r²SCAN and HSE06 in our DFT code. HSE06 relaxed it at that spin, aiming at forces under 0.05 eV/Å. Each method was then made self-consistent at that one structure and spin, from HSE06's orbitals. The contact term includes VASP's perturbative term for the core's polarisation at Au and O, which VASP finds with a GGA's potential in every method. It leaves out the frozen core's polarisation at Zr. No quadrupole coupling is given for Au, as the field gradient there depends too much on the PAW file or on spin–orbit coupling. The calculation is scalar-relativistic, with no spin–orbit coupling, and so has no g shift and no orbital term. It has no vibrations either. Nuclear spins, moments and abundances are from EasySpin's table, after Stone (IAEA INDC(NDS)-0658 and 0650).", "lab_check": "For nuclei other than transition-metal guests' own, the method passed its check against 73 measured couplings of 45 centres: HSE06's median error in a coupling's size was 7%, with 65 within 30%. DD-PBE0's was 7%, r²SCAN's 10% and PBEsol's 19%. HSE06's median error in 16 measured quadrupole couplings' sizes was 8%, and 58 of 71 centres had the point group of their source's model. Signs weren't checked, and many of the measured values were read from abstracts or from others' tables. Another 8 measured centres have no finished calculation.", "known_error": "In tests in HSE06 on a few centres, the largest coupling of the atom with the most spin changed by up to 7% in a cell twice as large (5 centres, in SiC, AlN, Si₃N₄ and HfO₂), by up to 3% with a higher cutoff and finer grids (9 centres), and by under 1% when relaxed further (10). In the first two of those tests, weaker couplings changed by up to 11% and 6%. All of those were at the Γ point. For five more centres in smaller cells of InGaZnO₄, In₂O₃ and ZnO, three of them at a mean-value point, the higher cutoff and finer grids changed none by over 4%. In narrower gaps the spin reaches further, and the errors are larger: for Se⁺ in Si, in PBEsol, 512 sites on a mesh changed the nearest Si's coupling by about 20%, and a weaker one by over a factor of two. Each PAW file was tested on a few small radicals or free ions, against all-electron X2C in PySCF in the same functional, with the coupling's operator by our own code. Each isotope below has VASP's error in a for the worst test with s-like spin, and for the worst with pure p or d spin, whose a comes from polarisation alone, where there was such a test. Those errors are percentages of the all-electron HSE06 value, and a positive one lies on the side away from zero. With p or d spin, much of r²SCAN's and PBEsol's difference from HSE06 in a is this error in the core's treatment, so b and the atoms' spins compare the functionals more fairly. The field gradients weren't tested in that way. Quadrupole couplings of B, Zn, Ga, Ge and In may be somewhat off. Searching 47 defects again, with three times the random moves, found a state that was over 0.1 eV lower at 5 of their 154 stable charges (3%), all in oxides.", "definitions": "Couplings are for H = S·A·I, with the state's whole spin S, and include the sign of the isotope's magnetic moment. The isotropic part a is the contact term. The axial part b is half of the dipolar principal value of largest size, so an axial tensor has a + 2b along its axis and a − b across it. At g = 2, 28.0 MHz splits a line by 1 mT. Vzz is the electric field gradient's principal value of largest size, and η is |Vxx − Vyy|/|Vzz|. In the methods other than HSE06, b and Vzz are from the principal values whose axes lie nearest to HSE06's. An atom's spin is the net spin, in electrons, of all the space that is nearer to it than to any other atom, so a vacancy's is shared among its neighbours. The parts by angular momentum are those within its PAW sphere, which misses much of a diffuse orbital and can take in some of a neighbour's. Places are in Å from the defect's middle. They and the axes are in the Cartesian frame of the primitive cell below. A small v is a vacancy.", "notes": ["A small a of Zr is rough, and wasn't used in finding the point group. The couplings were calculated with VASP's fine grid doubled. "], "structure_in_HSE06": {"in_words": "One Au lies on a 7-fold site of Zr, with 6 O at 1.96 to 2.07 Å.", "atoms_as_element_x_y_z_spin": ["Au 0.00 0.00 0.00 0.00", "O -0.73 -0.81 -1.63 0.00", "O -1.70 0.98 -0.04 0.00", "O -0.94 -1.49 0.98 0.04", "O 1.06 1.41 -0.97 0.00", "O 1.57 -1.16 -0.58 0.02", "O 0.78 1.08 1.58 0.06", "O 1.44 -1.34 2.12 0.81"]}, "spin_on_all_atoms_by_element": {"HSE06": {"Au": 0.0, "O": 1.04, "Zr": -0.04}, "DD-PBE0": {"Au": 0.0, "O": 1.04, "Zr": -0.03}, "r²SCAN": {"Au": 0.0, "O": 1.04, "Zr": -0.04}, "PBEsol": {"Au": 0.0, "O": 1.03, "Zr": -0.03}}, "isotopes": {"¹⁹⁷Au": {"I": "3/2", "γ/2π_MHz/T": 0.741, "Q_barn": 0.547, "natural_abundance_percent": 100.0, "tests_on_radicals": {"with pure d spin": {"all_electron_a_in_HSE06_MHz": -179, "VASP's_error_percent": {"HSE06": -9, "PBEsol": 14}}, "with s-like spin": {"all_electron_a_in_HSE06_MHz": 2786, "VASP's_error_percent": {"HSE06": 5, "r²SCAN": 8, "PBEsol": 12}}, "VASP's_error_in_b_in_HSE06_percent": 25}}, "¹⁷O": {"I": "5/2", "γ/2π_MHz/T": -5.774, "Q_barn": -0.0256, "natural_abundance_percent": 0.038, "tests_on_radicals": {"with s-like spin": {"all_electron_a_in_HSE06_MHz": -275, "VASP's_error_percent": {"HSE06": 3, "r²SCAN": 15, "PBEsol": 6}}, "with pure p spin": {"all_electron_a_in_HSE06_MHz": -58.8, "VASP's_error_percent": {"HSE06": 5, "r²SCAN": 69, "PBEsol": 19}}, "VASP's_error_in_b_in_HSE06_percent": 2}}, "⁹¹Zr": {"I": "5/2", "γ/2π_MHz/T": -3.975, "Q_barn": -0.176, "natural_abundance_percent": 11.22, "tests_on_radicals": {"with pure d spin": {"all_electron_a_in_HSE06_MHz": 241, "VASP's_error_percent": {"HSE06": 16, "r²SCAN": 58}}, "with s-like spin": {"all_electron_a_in_HSE06_MHz": -255, "VASP's_error_percent": {"HSE06": -12, "r²SCAN": -9, "PBEsol": -10}}, "VASP's_error_in_b_in_HSE06_percent": 0}}}, "about_the_shells": "No symmetry was imposed on the runs. The approximate point group has those of the crystal's operations that keep the nearby atoms within 0.07 Å (0.2 Å in a flexible network, if its bonds match), and the main spins and their couplings within 15%, in HSE06 or on a mesh if one was run. Spins and tensors are averaged over it, since the supercell and its k-point often have less symmetry than the defect. Where they split like nuclei by more than that, the group found is too low. A shell is the nuclei of one element that lie about as far from the defect's middle and whose principal values match within about 5% of the largest, by symmetry or by chance. Its values are their mean, and its place, neighbours and axis are those of one of them. Only the defect's own atoms, those with the most spin and the most strongly coupled are given, and none that lies nearly as close to the defect's image in the next cell. The values are for one frozen structure, whose spin can be gathered on fewer atoms than ESR finds. A real centre that hops or tunnels between like distortions shows their average, and one on another of the host's sites may differ.", "approximate_point_group": "C1", "shells": [{"nucleus": "¹⁹⁷Au", "count": 1, "role": "the defect's own", "place_Å": "0.00 0.00 0.00", "from_the_nearest_atom_with_the_most_spin_Å": 2.89, "neighbours": "6 O at 1.96 to 2.07 Å", "spin_on_each_atom": {"HSE06": -0.003, "DD-PBE0": -0.003, "r²SCAN": -0.004, "PBEsol": -0.004}, "spin_in_its_sphere_in_HSE06": {"s": -0.001, "p": -0.002, "d": -0.002}, "isotropic_a_MHz": {"HSE06": -2.74, "DD-PBE0": -2.48, "r²SCAN": -2.89, "PBEsol": -2.73}, "core's_part_of_a_in_HSE06_MHz": 0.14, "axial_b_MHz": {"HSE06": -0.1, "DD-PBE0": -0.1, "r²SCAN": -0.1, "PBEsol": -0.09}, "principal_values_in_HSE06_MHz": [-2.93, -2.74, -2.55]}, {"nucleus": "¹⁷O", "count": 1, "role": "the one with the most spin in HSE06", "place_Å": "1.44 -1.34 2.12", "neighbours": "3 Zr at 2.17 to 2.24 Å", "spin_on_each_atom": {"HSE06": 0.805, "DD-PBE0": 0.78, "r²SCAN": 0.712, "PBEsol": 0.553}, "spin_in_its_sphere_in_HSE06": {"s": 0.012, "p": 0.66}, "isotropic_a_MHz": {"HSE06": -48.6, "DD-PBE0": -44.1, "r²SCAN": -88.6, "PBEsol": -22.9}, "core's_part_of_a_in_HSE06_MHz": 105, "axial_b_MHz": {"HSE06": -122, "DD-PBE0": -119, "r²SCAN": -110, "PBEsol": -83.2}, "principal_values_in_HSE06_MHz": [-293, 74.1, 73.5], "axis_of_b_in_HSE06": "0.49 -0.53 0.69", "quadrupole_coupling_eQVzz/h_MHz": {"HSE06": -13.4, "DD-PBE0": -13.0, "r²SCAN": -11.5, "PBEsol": -7.96}, "η_in_HSE06": 0.05}, {"nucleus": "¹⁷O", "count": 1, "place_Å": "3.07 -3.39 2.58", "from_the_nearest_atom_with_the_most_spin_Å": 2.66, "neighbours": "3 Zr at 2.07 to 2.13 Å", "spin_on_each_atom": {"HSE06": 0.068, "DD-PBE0": 0.075, "r²SCAN": 0.089, "PBEsol": 0.108}, "spin_in_its_sphere_in_HSE06": {"s": 0.002, "p": 0.06}, "isotropic_a_MHz": {"HSE06": -9.44, "DD-PBE0": -8.92, "r²SCAN": -13.4, "PBEsol": -6.54}, "core's_part_of_a_in_HSE06_MHz": 9.87, "axial_b_MHz": {"HSE06": -11.7, "DD-PBE0": -12.8, "r²SCAN": -14.7, "PBEsol": -16.8}, "principal_values_in_HSE06_MHz": [-32.9, 2.43, 2.17], "axis_of_b_in_HSE06": "-0.65 0.76 0.05", "quadrupole_coupling_eQVzz/h_MHz": {"HSE06": -0.56, "DD-PBE0": -0.68, "r²SCAN": -0.93, "PBEsol": -1.24}, "η_in_HSE06": 0.96}, {"nucleus": "¹⁷O", "count": 1, "place_Å": "0.78 1.08 1.58", "from_the_nearest_atom_with_the_most_spin_Å": 2.56, "neighbours": "1 Au at 2.07 Å and 3 Zr at 2.25 to 2.61 Å", "spin_on_each_atom": {"HSE06": 0.057, "DD-PBE0": 0.061, "r²SCAN": 0.068, "PBEsol": 0.075}, "spin_in_its_sphere_in_HSE06": {"s": 0.002, "p": 0.051}, "isotropic_a_MHz": {"HSE06": -11.5, "DD-PBE0": -10.8, "r²SCAN": -13.4, "PBEsol": -7.82}, "core's_part_of_a_in_HSE06_MHz": 8.42, "axial_b_MHz": {"HSE06": -9.68, "DD-PBE0": -10.2, "r²SCAN": -11.2, "PBEsol": -11.6}, "principal_values_in_HSE06_MHz": [-30.9, -2.39, -1.25], "axis_of_b_in_HSE06": "-0.20 0.97 -0.15", "quadrupole_coupling_eQVzz/h_MHz": {"HSE06": -8.26, "DD-PBE0": -8.14, "r²SCAN": -7.88, "PBEsol": -7.56}, "η_in_HSE06": 0.2}, {"nucleus": "¹⁷O", "count": 1, "place_Å": "-0.94 -1.49 0.98", "from_the_nearest_atom_with_the_most_spin_Å": 2.64, "neighbours": "1 Au at 2.01 Å and 2 Zr at 2.18 to 2.26 Å", "spin_on_each_atom": {"HSE06": 0.037, "DD-PBE0": 0.04, "r²SCAN": 0.051, "PBEsol": 0.067}, "spin_in_its_sphere_in_HSE06": {"s": 0.001, "p": 0.034}, "isotropic_a_MHz": {"HSE06": -6.06, "DD-PBE0": -5.7, "r²SCAN": -8.17, "PBEsol": -5.11}, "core's_part_of_a_in_HSE06_MHz": 5.58, "axial_b_MHz": {"HSE06": -6.62, "DD-PBE0": -7.07, "r²SCAN": -8.5, "PBEsol": -10.3}, "principal_values_in_HSE06_MHz": [-19.3, 0.88, 0.24], "axis_of_b_in_HSE06": "0.94 0.08 0.32", "quadrupole_coupling_eQVzz/h_MHz": {"HSE06": -11.1, "DD-PBE0": -11.0, "r²SCAN": -10.5, "PBEsol": -9.96}, "η_in_HSE06": 0.36}, {"nucleus": "¹⁷O", "count": 1, "place_Å": "0.77 -1.22 4.56", "from_the_nearest_atom_with_the_most_spin_Å": 2.54, "neighbours": "4 Zr at 2.16 to 2.28 Å", "spin_on_each_atom": {"HSE06": 0.027, "DD-PBE0": 0.029, "r²SCAN": 0.034, "PBEsol": 0.039}, "spin_in_its_sphere_in_HSE06": {"s": 0.001, "p": 0.025}, "isotropic_a_MHz": {"HSE06": -6.62, "DD-PBE0": -6.38, "r²SCAN": -7.9, "PBEsol": -5.07}, "core's_part_of_a_in_HSE06_MHz": 4.01, "axial_b_MHz": {"HSE06": -5.13, "DD-PBE0": -5.41, "r²SCAN": -6.19, "PBEsol": -6.53}, "principal_values_in_HSE06_MHz": [-16.9, -1.51, -1.45], "axis_of_b_in_HSE06": "-0.42 0.33 0.84", "quadrupole_coupling_eQVzz/h_MHz": {"HSE06": -0.62, "DD-PBE0": -0.61, "r²SCAN": -0.61, "PBEsol": -0.51}, "η_in_HSE06": 0.79}, {"nucleus": "¹⁷O", "count": 1, "place_Å": "1.57 -1.16 -0.58", "from_the_nearest_atom_with_the_most_spin_Å": 2.71, "neighbours": "1 Au at 2.04 Å and 3 Zr at 2.19 to 2.42 Å", "spin_on_each_atom": {"HSE06": 0.024, "DD-PBE0": 0.024, "r²SCAN": 0.027, "PBEsol": 0.03}, "spin_in_its_sphere_in_HSE06": {"s": 0.001, "p": 0.022}, "isotropic_a_MHz": {"HSE06": -4.08, "DD-PBE0": -3.65, "r²SCAN": -4.44, "PBEsol": -1.96}, "core's_part_of_a_in_HSE06_MHz": 3.61, "axial_b_MHz": {"HSE06": -4.45, "DD-PBE0": -4.54, "r²SCAN": -4.92, "PBEsol": -5.09}, "principal_values_in_HSE06_MHz": [-13.0, 0.6, 0.13], "axis_of_b_in_HSE06": "-0.19 0.09 0.98", "quadrupole_coupling_eQVzz/h_MHz": {"HSE06": -8.34, "DD-PBE0": -8.24, "r²SCAN": -8.04, "PBEsol": -7.58}, "η_in_HSE06": 0.19}, {"nucleus": "⁹¹Zr", "count": 1, "place_Å": "1.92 0.36 3.38", "from_the_nearest_atom_with_the_most_spin_Å": 2.17, "neighbours": "7 O at 2.03 to 2.28 Å", "spin_on_each_atom": {"HSE06": -0.013, "DD-PBE0": -0.013, "r²SCAN": -0.013, "PBEsol": -0.01}, "spin_in_its_sphere_in_HSE06": {"s": -0.002, "p": -0.001, "d": -0.009}, "isotropic_a_MHz": {"HSE06": 12.0, "DD-PBE0": 10.9, "r²SCAN": 10.7, "PBEsol": 8.82}, "axial_b_MHz": {"HSE06": -0.48, "DD-PBE0": -0.45, "r²SCAN": -0.35, "PBEsol": 0.03}, "principal_values_in_HSE06_MHz": [12.9, 12.1, 11.1], "axis_of_b_in_HSE06": "0.86 0.28 -0.44", "quadrupole_coupling_eQVzz/h_MHz": {"HSE06": -22.1, "DD-PBE0": -22.2, "r²SCAN": -22.4, "PBEsol": -23.2}, "η_in_HSE06": 0.46}], "agreement_between_methods": {"about": "Each is against HSE06. The overlap is 1 − Σ|s − s′|/Σ(|s| + |s′|) over all atoms, and is 1 where their spins are the same. The counts and the mean are over the shells above that have a principal value of 5 MHz or more in HSE06, and the mean is of the changes' sizes, in the principal value whose axis lies nearest to that of HSE06's largest. DD-PBE0 has nearly HSE06's share of exact exchange in this host, so their agreement is little test.", "DD-PBE0": {"overlap_of_the_atoms'_spins": 0.98, "shells_with_the_same_sign_of_a": "7 of 7", "same_strongest_shell": true, "mean_change_in_the_largest_principal_value_percent": 4}, "r²SCAN": {"overlap_of_the_atoms'_spins": 0.91, "shells_with_the_same_sign_of_a": "7 of 7", "same_strongest_shell": true, "mean_change_in_the_largest_principal_value_percent": 18}, "PBEsol": {"overlap_of_the_atoms'_spins": 0.77, "shells_with_the_same_sign_of_a": "7 of 7", "same_strongest_shell": true, "mean_change_in_the_largest_principal_value_percent": 20}}, "host_crystal": {"space_group": "P2_1/c", "primitive_cell_Å": ["5.1534 0.0000 -0.0098", "0.0000 5.2249 0.0000", "-0.8617 0.0000 5.2606"], "supercell_matrix": [[-1, -2, -1], [1, -2, 1], [-2, 1, 1]], "nearest_image_Å": 12.5}, "run_times": ["a rough start in PBEsol or PBEsol+U, an HSE06 relaxation, and the couplings in HSE06 and then in the three other methods, in VASP (144 atoms): 14,879 s on 16 vCPUs (Intel Xeon)."]}